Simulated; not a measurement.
{"material": "Zr₅Ge₃ on AlGaN₂(000-1)", "family": "contacts to nitride semiconductors", "design": {"semiconductor": "AlGaN2", "face": "(000-1)", "contact": "Zr5Ge3"}, "name": "Zr₅Ge₃ on AlGaN₂(000-1)", "semiconductor": "AlGaN2", "semiconductor_face": "(000-1)", "contact": "Zr5Ge3", "contact_structure": "Mn₅Si₃ type", "contact_space_group": "P6_3/mcm", "spin": "none, so any magnetic order is left out", "terminating_element": null, "segregated_element": null, "method": "Periodic cells of alternating semiconductor and contact, each with two interfaces and its own orientation of the contact, which takes the strain. The learned potential PET-MAD chose each cell's endings and arrangement. Our DFT code then relaxed all but the semiconductor's middle in r²SCAN (PAW, 480 eV). A barrier joins r²SCAN's Fermi level to the bulk's HSE06 band edges through the electrostatic potential in that middle, with spin–orbit coupling in the valence edge. It is the named face's, and the interface energy is the mean of that face's and the opposite one's. The interface energy is against the bulk semiconductor and the strained contact, whose strain energy is the learned potential's, at the chemical potentials given, which are in the middle of any range that is left free, and against the pure element for any added atoms. That with no reservoir has each cell at the potentials that favour it least, of those that the two crystals allow with the difference between the two mixed elements held as given. A relaxation has settled once its forces are under 0.12 eV/Å and the next step promises under 0.03 eV, or once they are under 0.35 eV/Å and two steps have gained under 0.03 eV.", "check_against_measurements": {"summary": "This method failed its comparison with measurements on such contacts. Against published electron barriers of 13 contacts on GaN and AlN, it was 1.16 eV off (root mean square), though studies of n-type and p-type layers differ by more than that among themselves. Within one study, the difference between two contacts was 1.00 eV off, which is worse than the 0.42 eV of predicting none. AlGaN₂, BN, most compounds and interface energies are unchecked. That comparison came before the search was made to favour stoichiometric faces, and a rerun of most of its cases was still worse than predicting none. The calculated gaps of GaN and AlN are 3.15 and 5.61 eV, against a measured 3.43 (Liu et al., MRS Proceedings) and 6.02 (Physical Review B 82, 075208, 2010). So these values are this method's, and aren't known to be a real contact's.", "properties": {}}, "notes": ["across this face the ordered alloy is a stack of pure planes, and each face is tried with only three of its four endings, so which parent compound's layer the contact meets, and a surplus of up to a plane, needn't be a preference", "on this polar face the barrier is rough, as the potential's slope in the semiconductor's middle is followed in a straight line to the face", "every interface is clean and at 0 K; the search lets the outer 3 to 4 Å of each crystal mix, which for a reactive metal can take up most or all of the contact, as that may be only 11 Å thick", "the search is short and can miss the lowest arrangement, and the barriers have no image lowering or band bending", "the k-mesh is shifted to leave out the zone's centre, so states at a band's very edge aren't sampled; a negative barrier means that the Fermi level lies in the band, and its size is rough", "VASP supplied the band edges' small steps from the k-mesh to the true extrema, and the spin–orbit shift", "the two mixed elements' chemical potentials differ as the energies of formation of AlN and GaN do, or as nearly as the contact allows", "in choosing the cells, any more or less N than a stoichiometric face has was priced at whichever end of the semiconductor's range of chemical potentials favours it least", "AlGaN₂ is an ordered crystal, which stands for the alloy with equal parts", "the search could add or remove outer atoms, so the element that meets the contact needn't be the one that usually ends this face"], "caution": "Some of these results are doubtful; see the notes after them.", "electron_barrier_eV": 2.02, "hole_barrier_eV": 2.17, "hse06_band_gap_eV": 4.18, "interface_energy_J_per_m2": 1.38, "interface_energy_with_no_reservoir_J_per_m2": 1.92, "values_are": "means over the cells", "cells_without_a_result": 0, "barrier_standard_error_eV": 0.27, "barrier_standard_error_is": "from the 0.27 eV by which such a contact's cells usually scatter", "chemical_potentials_against_the_elements_eV": {"Al": -2.6, "Ga": -0.65, "N": -0.65, "Zr": -0.71, "Ge": -1.18}, "cells": [{"contact_face": "(0001)", "contact_strains_percent": [3.0, 3.0], "area_angstrom2": 60.0, "formula": "Al28Ga28Ge15N60Zr27", "electron_barrier_eV": 2.02, "hole_barrier_eV": 2.17, "interface_energy_J_per_m2": 1.38, "rough_electron_barrier_at_the_opposite_face_eV": 1.4, "depth_of_the_deepest_atom_whose_bonding_differs_from_the_bulks_angstrom": 5.3, "k_mesh": [4, 4, 1], "largest_force_eV_per_angstrom": 0.501, "relaxation_settled": false, "thickest_mixed_layer_angstrom": 1.9, "contact_atoms": 42, "contact_atoms_over_3.6_angstrom_from_the_semiconductors": 26, "structure_from_the_learned_potential": {"lattice_angstrom": [[6.291, 5.448, 0.0], [-7.864, 2.724, 0.0], [0.913, -0.788, 37.181]], "species": ["Zr", "Zr", "Ge", "Ge", "Ge", "Zr", "Zr", "Zr", "N", "Zr", "Zr", "N", "N", "N", "Zr", "Ga", "N", "Ga", "N", "N", "Ga", "N", "N", "N", "Ga", "Ga", "N", "Ga", "Ga", "Al", "Al", "Al", "Al", "Al", "Al", "Al", "N", "N", "N", "N", "N", "N", "N", "Ga", "Ga", "Ga", "Ga", "Ga", "Ga", "Ga", "N", "N", "N", "N", "N", "N", "N", "Al", "Al", "Al", "Al", "Al", "Al", "Al", "N", "N", "N", "N", "N", "N", "N", "Ga", "Ga", "Ga", "Ga", "Ga", "Ga", "Ga", "N", "N", "N", "N", "N", "N", "N", "Al", "Al", "Al", "Al", "Al", "Al", "Al", "N", "N", "N", "N", "N", "N", "N", "Ga", "Ga", "Ga", "Ga", "Ga", "Ga", "Ga", "N", "N", "N", "N", "N", "N", "N", "Al", "Al", "Al", "Al", "Al", "Al", "Al", "N", "N", "N", "N", "N", "N", "N", "Zr", "Zr", "Zr", "Zr", "Ge", "Ge", "Ge", "Zr", "Zr", "Ge", "Ge", "Ge", "Zr", "Zr", "Zr", "Zr", "Zr", "Ge", "Ge", "Ge", "Zr", "Zr", "Zr", "Zr", "Zr", "Ge", "Ge", "Ge", "Zr", "Zr", "Zr"], "cartesian_positions_angstrom": [[-0.931, 4.409, -14.329], [3.829, 5.306, -14.376], [1.598, 3.925, -13.364], [-2.486, 2.403, -13.047], [-1.798, 6.786, -13.075], [-4.084, 4.812, -13.015], [-5.208, 1.577, -12.957], [0.354, 1.386, -13.17], [-5.7, 3.523, -12.162], [-0.193, 4.462, -11.153], [3.371, 4.978, -11.246], [1.344, 5.859, -11.172], [-4.191, 5.686, -11.025], [0.352, 2.772, -10.172], [-5.66, 4.47, -10.362], [1.446, 6.422, -9.328], [-0.161, 5.341, -8.734], [-0.052, 3.36, -8.33], [-4.879, 2.909, -9.111], [3.231, 5.479, -9.154], [-1.6, 6.258, -7.972], [1.581, 2.744, -7.391], [-1.695, 2.661, -7.415], [-1.558, 8.092, -7.365], [-3.492, 3.481, -7.727], [-1.86, 0.729, -7.741], [-3.208, 5.437, -7.383], [3.103, 4.02, -7.673], [-6.028, 3.416, -7.543], [-4.719, 2.764, -5.396], [-3.165, 5.434, -5.43], [-1.584, 2.72, -5.457], [0.016, 5.451, -5.071], [-0.013, -0.006, -5.416], [1.567, 2.733, -5.442], [3.177, 5.424, -5.409], [-6.33, 3.648, -4.827], [3.139, 3.605, -4.821], [-3.118, 3.639, -4.827], [-1.574, 6.342, -4.878], [-1.556, 0.919, -4.837], [-0.008, 3.633, -4.888], [1.59, 6.362, -4.859], [-6.291, 3.632, -2.846], [3.145, 3.632, -2.846], [-3.145, 3.632, -2.846], [-1.573, 6.356, -2.846], [-1.573, 0.908, -2.846], [0.0, 3.632, -2.846], [1.573, 6.356, -2.846], [-4.718, 2.724, -2.178], [-3.145, 5.448, -2.178], [-1.573, 2.724, -2.178], [0.0, 5.448, -2.178], [0.0, 0.0, -2.178], [1.573, 2.724, -2.178], [3.145, 5.448, -2.178], [-4.718, 2.724, -0.286], [-3.145, 5.448, -0.286], [-1.573, 2.724, -0.286], [0.0, 5.448, -0.286], [0.0, 0.0, -0.286], [1.573, 2.724, -0.286], [3.145, 5.448, -0.286], [-6.291, 3.632, 0.286], [3.145, 3.632, 0.286], [-3.145, 3.632, 0.286], [-1.573, 6.356, 0.286], [-1.573, 0.908, 0.286], [0.0, 3.632, 0.286], [1.573, 6.356, 0.286], [-6.291, 3.632, 2.252], [3.145, 3.632, 2.252], [-3.145, 3.632, 2.252], [-1.573, 6.356, 2.252], [-1.573, 0.908, 2.252], [0.0, 3.632, 2.252], [1.573, 6.356, 2.252], [-4.718, 2.724, 2.919], [-3.145, 5.448, 2.919], [-1.573, 2.724, 2.919], [0.0, 5.448, 2.919], [0.0, 0.0, 2.919], [1.573, 2.724, 2.919], [3.145, 5.448, 2.919], [-4.717, 2.724, 4.797], [-3.147, 5.442, 4.816], [-1.563, 2.726, 4.809], [-0.002, 5.44, 4.81], [0.008, 0.002, 4.816], [1.568, 2.731, 4.809], [3.142, 5.454, 4.816], [-6.273, 3.641, 5.391], [3.138, 3.631, 5.378], [-3.146, 3.612, 5.39], [-1.568, 6.35, 5.378], [-1.57, 0.914, 5.378], [0.0, 3.632, 5.429], [1.556, 6.366, 5.39], [1.519, 6.382, 7.338], [-3.14, 3.574, 7.338], [-6.243, 3.668, 7.339], [3.119, 3.624, 7.325], [-1.568, 0.937, 7.325], [-1.551, 6.339, 7.325], [0.0, 3.633, 7.423], [-7.832, 2.74, 7.911], [-3.15, 5.414, 7.911], [3.116, 5.47, 7.912], [-1.582, 2.718, 8.092], [-0.002, 5.46, 8.091], [1.583, 2.722, 8.092], [-4.719, 2.726, 8.123], [-7.764, 2.783, 9.733], [-3.146, 5.335, 9.732], [3.047, 5.507, 9.734], [-0.041, 5.419, 10.034], [-1.524, 2.705, 10.035], [1.567, 2.778, 10.036], [-4.717, 2.726, 10.05], [-1.675, 6.41, 10.368], [-1.567, 0.795, 10.372], [3.242, 3.697, 10.371], [-0.0, 3.633, 10.554], [1.587, 6.334, 10.643], [-3.131, 3.659, 10.642], [-6.319, 3.633, 10.641], [4.721, 4.54, 11.627], [-6.53, 3.493, 12.836], [1.814, 6.224, 12.839], [-3.143, 3.909, 12.842], [2.67, 3.14, 13.252], [-0.907, 6.187, 13.262], [-1.748, 1.563, 13.264], [0.006, 3.635, 14.006], [4.718, 4.535, 14.514], [0.11, 1.108, 15.746], [2.131, 4.979, 15.757], [-2.237, 4.79, 15.75], [-2.754, 2.014, 15.885], [-0.021, 6.814, 15.884], [-5.092, 4.777, 15.873], [4.723, 4.535, 17.23], [-0.001, 3.624, 17.128], [-1.674, 1.674, 18.593], [-0.85, 6.046, 18.589], [2.524, 3.148, 18.568], [-3.102, 4.108, 18.583], [1.972, 6.079, 18.592], [-6.73, 3.41, 18.581], [4.713, 4.522, 19.989], [0.009, 3.621, 19.985], [0.105, 1.038, 21.351], [2.184, 4.992, 21.393], [-2.279, 4.805, 21.373], [-2.68, 2.001, 21.339], [-0.045, 6.757, 21.339], [-5.12, 4.748, 21.264]]}, "structure_relaxed_in_r2scan": {"lattice_angstrom": [[6.291, 5.448, 0.0], [-7.864, 2.724, 0.0], [0.945, -1.252, 36.563]], "species": ["Zr", "Zr", "Ge", "Ge", "Ge", "Zr", "Zr", "Zr", "N", "Zr", "Zr", "N", "N", "N", "Zr", "Ga", "N", "Ga", "N", "N", "Ga", "N", "N", "N", "Ga", "Ga", "N", "Ga", "Ga", "Al", "Al", "Al", "Al", "Al", "Al", "Al", "N", "N", "N", "N", "N", "N", "N", "Ga", "Ga", "Ga", "Ga", "Ga", "Ga", "Ga", "N", "N", "N", "N", "N", "N", "N", "Al", "Al", "Al", "Al", "Al", "Al", "Al", "N", "N", "N", "N", "N", "N", "N", "Ga", "Ga", "Ga", "Ga", "Ga", "Ga", "Ga", "N", "N", "N", "N", "N", "N", "N", "Al", "Al", "Al", "Al", "Al", "Al", "Al", "N", "N", "N", "N", "N", "N", "N", "Ga", "Ga", "Ga", "Ga", "Ga", "Ga", "Ga", "N", "N", "N", "N", "N", "N", "N", "Al", "Al", "Al", "Al", "Al", "Al", "Al", "N", "N", "N", "N", "N", "N", "N", "Zr", "Zr", "Zr", "Zr", "Ge", "Ge", "Ge", "Zr", "Zr", "Ge", "Ge", "Ge", "Zr", "Zr", "Zr", "Zr", "Zr", "Ge", "Ge", "Ge", "Zr", "Zr", "Zr", "Zr", "Zr", "Ge", "Ge", "Ge", "Zr", "Zr", "Zr"], "cartesian_positions_angstrom": [[-0.965, 4.83, -13.643], [3.873, 5.763, -13.644], [1.627, 4.391, -12.782], [-2.552, 2.874, -12.315], [-1.788, 7.204, -12.332], [-4.139, 5.199, -12.307], [-5.191, 1.997, -12.1], [0.311, 1.861, -12.437], [-5.729, 3.949, -11.583], [-0.275, 4.855, -10.59], [3.418, 5.335, -10.593], [1.456, 6.011, -10.326], [-4.461, 6.104, -9.959], [0.184, 3.034, -9.9], [-5.861, 4.663, -9.678], [1.566, 6.38, -8.354], [0.136, 5.396, -7.394], [0.028, 3.497, -7.948], [-4.741, 2.928, -8.832], [3.096, 5.492, -7.4], [-1.509, 6.276, -8.268], [1.685, 2.607, -7.32], [-1.613, 2.672, -7.328], [-1.498, 8.096, -7.336], [-3.206, 3.594, -7.842], [-1.461, 0.87, -8.298], [-3.049, 5.405, -7.27], [3.305, 3.674, -7.855], [-5.933, 3.251, -7.271], [-4.724, 2.723, -5.228], [-3.102, 5.446, -5.388], [-1.555, 2.695, -5.417], [0.024, 5.458, -5.482], [-0.034, -0.038, -5.425], [1.601, 2.733, -5.383], [3.142, 5.483, -5.462], [-6.344, 3.658, -4.756], [3.174, 3.654, -4.842], [-3.11, 3.629, -4.798], [-1.546, 6.343, -4.808], [-1.576, 0.893, -4.832], [0.014, 3.638, -4.856], [1.579, 6.335, -4.805], [-6.291, 3.632, -2.846], [3.145, 3.632, -2.846], [-3.145, 3.632, -2.846], [-1.573, 6.356, -2.846], [-1.573, 0.908, -2.846], [0.0, 3.632, -2.846], [1.573, 6.356, -2.846], [-4.718, 2.724, -2.178], [-3.145, 5.448, -2.178], [-1.573, 2.724, -2.178], [0.0, 5.448, -2.178], [0.0, 0.0, -2.178], [1.573, 2.724, -2.178], [3.145, 5.448, -2.178], [-4.718, 2.724, -0.286], [-3.145, 5.448, -0.286], [-1.573, 2.724, -0.286], [0.0, 5.448, -0.286], [0.0, 0.0, -0.286], [1.573, 2.724, -0.286], [3.145, 5.448, -0.286], [-6.291, 3.632, 0.286], [3.145, 3.632, 0.286], [-3.145, 3.632, 0.286], [-1.573, 6.356, 0.286], [-1.573, 0.908, 0.286], [0.0, 3.632, 0.286], [1.573, 6.356, 0.286], [-6.291, 3.632, 2.252], [3.145, 3.632, 2.252], [-3.145, 3.632, 2.252], [-1.573, 6.356, 2.252], [-1.573, 0.908, 2.252], [0.0, 3.632, 2.252], [1.573, 6.356, 2.252], [-4.718, 2.724, 2.919], [-3.145, 5.448, 2.919], [-1.573, 2.724, 2.919], [0.0, 5.448, 2.919], [0.0, 0.0, 2.919], [1.573, 2.724, 2.919], [3.145, 5.448, 2.919], [-4.718, 2.724, 4.801], [-3.148, 5.442, 4.818], [-1.563, 2.727, 4.817], [-0.002, 5.438, 4.817], [0.007, 0.0, 4.818], [1.566, 2.731, 4.817], [3.142, 5.453, 4.818], [-6.274, 3.638, 5.383], [3.141, 3.632, 5.372], [-3.148, 3.615, 5.383], [-1.57, 6.351, 5.372], [-1.57, 0.912, 5.372], [0.0, 3.632, 5.427], [1.56, 6.367, 5.384], [1.524, 6.386, 7.344], [-3.147, 3.574, 7.344], [-6.24, 3.66, 7.344], [3.122, 3.621, 7.329], [-1.571, 0.934, 7.329], [-1.55, 6.341, 7.329], [0.001, 3.632, 7.443], [-7.836, 2.74, 7.905], [-3.145, 5.417, 7.905], [3.118, 5.464, 7.907], [-1.589, 2.712, 8.067], [-0.002, 5.468, 8.069], [1.592, 2.716, 8.069], [-4.718, 2.724, 8.116], [-7.771, 2.785, 9.741], [-3.138, 5.34, 9.741], [3.048, 5.496, 9.744], [-0.039, 5.42, 10.032], [-1.527, 2.702, 10.029], [1.568, 2.772, 10.033], [-4.72, 2.725, 10.085], [-1.67, 6.417, 10.366], [-1.575, 0.792, 10.366], [3.248, 3.686, 10.368], [-0.001, 3.632, 10.454], [1.588, 6.327, 10.622], [-3.126, 3.66, 10.62], [-6.325, 3.635, 10.621], [4.723, 4.54, 11.644], [-6.482, 3.473, 12.819], [1.798, 6.299, 12.813], [-3.183, 3.864, 12.808], [2.652, 3.146, 13.328], [-0.906, 6.143, 13.347], [-1.722, 1.578, 13.352], [0.024, 3.624, 14.161], [4.72, 4.527, 14.544], [0.125, 1.084, 15.824], [2.15, 4.975, 15.847], [-2.25, 4.79, 15.829], [-2.72, 2.004, 15.977], [-0.021, 6.79, 15.969], [-5.085, 4.753, 15.939], [4.74, 4.525, 17.291], [-0.002, 3.611, 17.218], [-1.663, 1.653, 18.686], [-0.839, 6.034, 18.677], [2.534, 3.16, 18.635], [-3.087, 4.098, 18.676], [1.983, 6.09, 18.707], [-6.731, 3.397, 18.661], [4.732, 4.513, 20.078], [0.013, 3.615, 20.07], [0.128, 1.03, 21.423], [2.202, 4.96, 21.53], [-2.27, 4.793, 21.464], [-2.678, 1.984, 21.439], [-0.022, 6.738, 21.433], [-5.089, 4.716, 21.32]]}}], "notes_on_the_results": {"notes": ["the relaxation of cell 1 stopped before it had settled, so those values aren't a fully relaxed interface's", "in its cell the two crystals have mixed, so the interface isn't abrupt: the barrier there is that of the mixed layer found, and not of the contact's own crystal and face, and the interface energy includes the heat of that reaction, as far as this thin cell and short search let it go", "the search could add or remove atoms at the chemical potentials given, as if from a reservoir, and the interface energy includes what that gained; had the two crystals been their only source, with pure elements left over or the alloy's proportions shifted, the same cells would give 1.92 J/m², or less if those elements reacted in turn"]}, "run_times": ["structure search with the learned potential PET-MAD (158 atoms): 537 s on 16 vCPUs (Intel Xeon).", "r²SCAN relaxation in our DFT code (158 atoms): 507 s on 16 vCPUs (AMD EPYC).", "r²SCAN single point in our DFT code (158 atoms): 428 s on 16 vCPUs (AMD EPYC)."]}